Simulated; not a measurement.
{"formula": "Li2Tl2Se3S", "space_group": "C2", "property": "effective masses", "method": {"name": "r²SCAN+rVV10 without spin–orbit coupling or phonons, as the bare bands' conductivity masses, averaged over each edge's carriers at 300 K", "program": "The DFT code and BoltzTraP2 26.3.1", "known_error": "In our tests against HSE06 with spin–orbit coupling, r²SCAN's mean masses were 8% off for the electrons of 12 semiconductors and 13% off for the holes of nine, which were mostly too light."}, "notes": ["A carrier's mass is the harmonic mean over directions.", "The distance to the next band is the least at one k-point, among the states within 0.1 eV of the edge.", "Spin–orbit coupling on its heavy atoms can change the masses markedly.", "The remaining notes are on the crystal's structure and ground state.", "The gap in r²SCAN+rVV10 is typically 20 to 30% too narrow, by our tests."], "structure": {"cell": {"a": 13.206, "b": 5.95, "c": 5.856, "beta": 116.01}, "sites": [["Li", "4c", 0.1175, 0, 0.8524], ["Tl", "4c", 0.1254, 0.4847, 0.3775], ["Se", "2a", 0, 0.7581, 0], ["Se", "4c", 0.2499, 0.7366, 0.7774], ["S", "2b", 0, 0.231, 0.5]], "relaxed_in": "r²SCAN+rVV10", "starting_structure": "a calculated one from the Open Quantum Materials Database"}, "values": {"electron_mass_mₑ": 0.25, "electron_masses_by_direction_mₑ": {"at 21° from [101]": 0.3, "across that direction": 0.23}, "electron_density_of_states_mass_mₑ": 0.23, "effective_density_of_conduction_states_at_300_K_per_cm3": 2.8e+18, "conduction_bottom_at": "Γ", "distance_to_the_next_conduction_band_eV": 1.2, "hole_mass_mₑ": 0.73, "hole_masses_by_direction_mₑ": {"at 17° from a": 0.36, "along b": 0.97, "at 17° from the normal to the ab plane": 3.2}, "hole_density_of_states_mass_mₑ": 1.1, "effective_density_of_valence_states_at_300_K_per_cm3": 2.8e+19, "valence_top_at": "Γ", "distance_to_the_next_valence_band_eV": 0.03}, "ground_state": {"method": "r²SCAN+rVV10", "program": "dft", "energy_above_hull_meV_per_atom": 26, "magnetic_order": "none"}, "run_times": {"this_property": ["r²SCAN+rVV10 single point with band energies, 2 runs (8 atoms, 48 k-points): 10 s (bands at 5 k-points) and 37 s (bands at 72 k-points) on 4 vCPUs (Intel Xeon).", "r²SCAN+rVV10 single point with band energies, 4 runs (8 atoms, 48 k-points): from 13 s (bands at 268 k-points) to 23 s (bands at 320 k-points) on 16 vCPUs (Intel Xeon), summing to 74 s.", "BoltzTraP2, band interpolation and Boltzmann transport (8 atoms, 4 bands, 605 irreducible k-points): 23 s on 4 vCPUs (AMD EPYC).", "Together these used 24 vCPU-minutes."]}}